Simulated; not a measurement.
{"formula": "BaLa2O4", "space_group": "Pnma", "property": "barrier to an ion's migration", "of": {"ion": "O", "charge": -2, "mechanism": "vacancy", "path": "the easiest that leads in all three directions"}, "method": {"name": "r²SCAN in a supercell, on paths from nudged elastic bands in the learned potential PET-MAD", "program": "The DFT code, with UPET 0.3.1 and ASE 3.30 for the paths", "known_error": "For doubly charged ions in crystals without moments we have compared only four barriers with measurements, which plain r²SCAN missed by 0.1 to 0.3 eV, three of them too low."}, "notes": ["The barrier is the least energy, above the lowest form of one isolated vacancy, at which the hops that were found join into one network in three directions. The energy to make the vacancy, its binding to other defects, and zero-point motion are left out.", "The supercell has 84 atoms and repeats every 10.7 Å, with the crystal's lattice held. The vacancy is made by removing O²⁻, against a uniform background charge, so no polaron goes with it.", "The potential's own figures come from structures that the learned potential PET-MAD relaxed and DFT didn't. The potential was trained on r²SCAN, and has no notion of charge.", "An element's sites are numbered in the order in which the structure lists them.", "The search follows a limited number of forms and hops, and can miss a lower path.", "Fixed settings of the search for hops, unless a run says otherwise: BFGS relaxes the defect's forms to 0.015 eV/Å or for 150 steps, whichever comes first. Each hop is first relaxed halfway along, in up to 5 of the roomiest ways past the atoms in between. Only hops that may bear on a barrier, and a few more, get a band, by one of those ways. Another way gets one only if its middle lies below that band's top, so a lower way can be missed. A band starts with 5 to 9 images between its ends, and has springs of 1 eV/Å² and the improved tangent. FIRE moves it to 0.3 eV/Å or for 25 steps, and then, with its top image climbing and looser limits for the others, to 0.04 eV/Å or for 80 steps. A band that passes a resting place is split there. A top image that hasn't settled is then moved on its own, by BFGS. A hop is given up if its ends relax to other places, if over 0.12 eV/Å is left on its top image, or if an atom jumps over 2.2 Å between images. In a larger cell BFGS relaxes each form and saddle to 0.01 eV/Å or for 110 steps, with a saddle kept from moving along its unstable mode, or along its band if none is found. It counts as lost there if its fastest atom's distance to one of its 4 nearest neighbours changes by over 0.3 Å. Any band still running 120 minutes into the search is stopped, and so is any relaxation at 180 minutes.", "Fixed settings of the denser bands in PET-MAD: up to 12 hops that still have no saddle, and may decide the easiest path or the barrier that was asked for, get such bands from two starts, and keep the lower. Those have 7 to 35 images between their ends, whatever number the run has set, and springs of 5 eV/Å². FIRE moves them whole for up to 250 steps, and only then do their top images climb, by BFGS. They are given up 220 minutes into the search, and in this potential the search's other two limits on time are 180 minutes longer than usual.", "Fixed settings of DFT's correction of a hop: it takes up to 10 quasi-Newton steps, which start from the potential's force constants and move no atom over 0.2 Å. They end once the next is predicted to change the energy by under 0.02 eV, or 0.06 after the last that is allowed, and that change is added. A saddle whose first forces reach 0.15 eV/Å (rms) is also tested by a step off it, if any step is left.", "The remaining notes are on the crystal's structure and ground state.", "The gap in r²SCAN is typically 20 to 30% too narrow, by our tests."], "caution": "Some of these results are doubtful; see the notes after them.", "structure": {"cell": {"a": 10.715, "b": 3.703, "c": 12.652}, "sites": [["Ba", "4c", 0.2508, 0.25, 0.1456], ["La", "4c", 0.0733, 0.25, 0.8851], ["La", "4c", 0.0844, 0.25, 0.3886], ["O", "4c", 0.0684, 0.25, 0.5778], ["O", "4c", 0.2852, 0.25, 0.8219], ["O", "4c", 0.3726, 0.25, 0.5164], ["O", "4c", 0.4915, 0.25, 0.2837]], "relaxed_in": "r²SCAN", "starting_structure": "a calculated one from the Materials Project"}, "values": {"barrier_in_all_three_directions_eV": 0.99, "hops_calculated_in_DFT": [{"between": "O4 and O3", "length_Å": 3.46, "saddle_above_the_lowest_form_eV": 0.99}, {"between": "O4 and O3", "length_Å": 3.21, "direction": "along ⟨102⟩", "saddle_above_the_lowest_form_eV": 1.06}], "energy_above_the_lowest_form_eV": {"O4": 0.0, "O1": 0.03, "O3": 0.25, "O2": 0.56}, "neighbours_of_the_moving_ion": {"at_the_limiting_saddle": "2 La at 2.24 to 2.61 Å and 1 Ba at 2.45 Å", "nearest_other_atom_there": "La at 2.72 Å", "nearest_La_there_had_they_not_moved": "2.01 to 2.70 Å", "nearest_La_when_it_is_on_its_lattice_site": "3 at 2.48 to 2.55 Å"}, "by_the_learned_potential_alone": {"barrier_in_all_three_directions_without_size_correction_eV": 1.01, "energies_along_the_limiting_hop_without_size_correction_eV": [0.02, 0.24, 0.66, 0.93, 1.01, 0.95, 0.7, 0.36, 0.22], "limiting_hop_bows_by_Å": 0.6}}, "ground_state": {"method": "r²SCAN", "program": "dft", "energy_above_hull_meV_per_atom": 0, "magnetic_order": "none"}, "notes_on_the_results": {"notes": ["As the potential relaxes it in this supercell, without DFT, the vacancy is lowest at O1. It is 0.02 eV higher at O4, 0.20 eV higher at O3 and 0.40 eV higher at O2.", "The potential's figures are counted from its own lowest form, which it puts 0.02 eV below the one that is lowest in r²SCAN.", "The path also needs 3 other kinds of hop, with lower saddles, which this calculation left to the potential.", "The barrier isn't corrected for the strain between the defect and its periodic copies, which is often worth 0.1 eV. The potential's correction, from a cell of 168 atoms (15.4 Å), wasn't applied, since its energies shift there against each other by up to 0.20 eV, which for an anion's vacancy may come from a change of its charge in the potential, and not from strain.", "On the potential's vacancy and saddle, r²SCAN found forces of 0.08 eV/Å (rms). Relaxing them in r²SCAN moved atoms by up to 0.09 Å. That took 1 step for the vacancy and 1 step for the saddle.", "Of 18 candidate hops, the potential has a finished band for 10. With no correction for the cell's size, it has the limiting hop's top at 1.01 eV. The lowest hops that this calculation left to the potential are one from O1 to O1, of 3.07 Å, with its top at 0.46 eV; one from O4 to O1, of 3.26 Å, at 0.62 eV; one from O1 to O3, of 3.35 Å in the ac plane, at 0.72 eV. Those with no finished band include one from O3 to O3, of 3.70 Å along b, whose roughly relaxed middle lies at 1.44 eV.", "The easiest path, which crosses the crystal along b, takes 0.41 eV, by a calculation that rests partly on structures which only the potential relaxed.", "In the supercell the potential has 0.46 eV for the saddle that limits its own easiest path, and on the same structures, with no atom moved, a second potential, PET-OMat, has 0.63 eV."]}, "run_times": {"this_property": ["The learned potential PET-MAD, relaxations and nudged elastic bands for a vacancy's hops, then single points of the smaller cell in PET-OMat (83 atoms, at least 10 paths, minima and saddles relaxed again with 167 atoms): 6.1 min on 16 vCPUs (AMD EPYC).", "The learned potential PET-MAD, finite-difference Hessian to precondition DFT's steps, 6 runs (83 atoms): 66 to 71 s each on 4 vCPUs (AMD EPYC), summing to 6.8 min.", "r²SCAN single point, 16 runs (83 atoms, 1 k-point, charged cell): 40 to 76 s each on 4 vCPUs (AMD EPYC), summing to 13 min.", "Together these used 3.0 vCPU-hours."]}}